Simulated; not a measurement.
{"formula": "Zr2Se", "space_group": "Pnnm", "property": "lattice thermal conductivity", "of": {"temperature_K": 300}, "method": {"name": "the phonons' Boltzmann equation with three-phonon, four-phonon and isotope scattering but none by electrons, and wave-like tunnelling between branches, on forces from r²SCAN", "program": "The DFT code, phono3py 4.13 and FourPhonon 1.3, with our own scripts for the force constants", "known_error": "In our test on six metals, against the lattice's part in published calculations that have the electrons' scattering, three came within 15% and three were about 2 to 4 times too high, and four carbides and nitrides that we checked for their high values were 4 to 9 times too high."}, "notes": ["The conductivity is a mean over directions, for the perfect lattice as it is at 0 K, whether or not that survives to this temperature.", "The force constants were fitted to the forces in 40 randomly displaced supercells, without the long-range forces of Born charges, which need a gap.", "In r²SCAN the crystal has no gap, or one of under 0.1 eV. Heat that electrons carry, which is most of a good metal's, is left out, and so is their scattering of phonons. In our test, InAs, InSb and black phosphorus, whose calculated gaps are under 0.1 eV, came within 13% of their measured conductivities. Cu, TiC and θ-TaN came within 15% of the lattice's part in published calculations that have that scattering, but W was 4 times as high. Al was about 2 to 3.5 times as high as published even without it. TiN, HfN, TaC and NbC, which were checked for their high values, were 4 to 9 times as high as published lattice parts.", "The strongest bonds set the cubic forces' share, which says little of a loosely held atom.", "The carriers' medians are weighted by the heat that each mode carries, and that of the free path needn't be the product of the other two. These medians follow whichever modes still carry the heat, so more scattering can raise them.", "The carriers' speed along a direction is only its part that way, and the figures that name no direction are of the mean.", "Branches are counted from the lowest at each wavevector.", "The phonons' mesh has 117 wavevectors, and a listed mode's share of the heat is that of all its equivalent wavevectors together. The modes nearest Γ also stand for the longer waves that the mesh misses, so their shares, and those of the lowest frequencies, depend on the mesh.", "Tunnelling between branches is in the conductivity, and is left out of the shares of the heat and of the medians.", "The grains' walls are taken to scatter every phonon. The values by axis within one grain have the bulk crystal's tunnelling.", "An element's sites are numbered in the order in which the structure lists them.", "The heat capacity and the diffusivity too are the vibrations' alone.", "The supercells' electrons are smeared by 0.2 eV, which weakens any anomaly that comes from the Fermi surface.", "Wavevectors q are in the reciprocal axes of the conventional cell."], "caution": "The crystal's structure or ground state is in some doubt; see the notes after the results.", "structure": {"cell": {"a": 12.695, "b": 15.857, "c": 3.624}, "sites": [["Zr", "4g", 0.0322, 0.1105, 0], ["Zr", "4g", 0.0843, 0.5805, 0], ["Zr", "4g", 0.3002, 0.7038, 0], ["Zr", "4g", 0.3509, 0.4767, 0], ["Zr", "4g", 0.378, 0.9236, 0], ["Zr", "4g", 0.4213, 0.247, 0], ["Se", "4g", 0.078, 0.293, 0], ["Se", "4g", 0.1833, 0.8491, 0], ["Se", "4g", 0.2534, 0.0801, 0]], "relaxed_in": "r²SCAN", "starting_structure": "a measured one from the Crystallography Open Database"}, "values": {"conductivity_W_per_m_K": 5.8, "conductivity_by_axis_W_per_m_K": {"a": 4.2, "b": 4.0, "c": 9.1}, "isotopically_pure_conductivity_W_per_m_K": 6.1, "conductivity_in_100_nm_grains_W_per_m_K": 4.0, "conductivity_by_axis_within_one_100_nm_grain_W_per_m_K": {"a": 2.6, "b": 2.9, "c": 6.5}, "frequency_below_which_heat_is_carried_in_100_nm_grains_cm-1": {"50%": 88, "90%": 154}, "percent_of_heat_by_the_lowest_three_branches_in_100_nm_grains": 26, "lattice_thermal_diffusivity_mm2_per_s": 3.0, "isochoric_heat_capacity_MJ_per_m3_K": 1.93, "heat_carriers": {"median_free_path_nm": 28, "median_speed_km_per_s": 2.4, "median_lifetime_ps": 12, "percent_of_heat_capacity_that_carries_half_the_heat": 1.4}, "heat_carriers_along_the_best_direction": {"median_speed_km_per_s": 1.8, "median_lifetime_ps": 12, "percent_of_heat_capacity_that_carries_half_the_heat": 1.7}, "heat_carriers_along_the_worst_direction": {"median_speed_km_per_s": 1.5, "median_lifetime_ps": 12, "percent_of_heat_capacity_that_carries_half_the_heat": 0.63}, "frequency_below_which_heat_is_carried_cm-1": {"50%": 67, "90%": 141}, "percent_of_heat_by_frequency_cm-1": {"0 to 40": 24, "40 to 60": 19, "60 to 80": 14, "80 to 100": 14, "100 to 120": 13, "120 to 140": 6, "140 to 160": 5, "160 to 180": 3, "over 180": 3}, "percent_of_heat_by_branch": {"1": 15, "2": 12, "3": 9, "4": 7, "5": 8, "6": 5, "7 to 108": 43}, "modes_that_carry_the_most_heat": [{"branch": 3, "at": "q = (0, 0, 1/13)", "equivalent_wavevectors": 2, "frequency_cm-1": 36, "speed_km_per_s": 5.0, "lifetime_ps": 72, "percent_of_heat": 5.3}, {"branch": 4, "at": "q = (1/3, 0, 0)", "equivalent_wavevectors": 2, "frequency_cm-1": 47, "speed_km_per_s": 5.1, "lifetime_ps": 33, "percent_of_heat": 3.6}, {"branch": 5, "at": "q = (1/3, 0, 1/13)", "equivalent_wavevectors": 4, "frequency_cm-1": 60, "speed_km_per_s": 4.5, "lifetime_ps": 21, "percent_of_heat": 2.6}, {"branch": 5, "at": "q = (0, 1/3, 1/13)", "equivalent_wavevectors": 4, "frequency_cm-1": 56, "speed_km_per_s": 5.3, "lifetime_ps": 16, "percent_of_heat": 2.5}, {"branch": 1, "at": "q = (1/3, 1/3, 1/13)", "equivalent_wavevectors": 8, "frequency_cm-1": 34, "speed_km_per_s": 2.6, "lifetime_ps": 28, "percent_of_heat": 2.0}, {"branch": 2, "at": "q = (1/3, 1/3, 1/13)", "equivalent_wavevectors": 8, "frequency_cm-1": 43, "speed_km_per_s": 3.1, "lifetime_ps": 19, "percent_of_heat": 1.9}, {"branch": 1, "at": "q = (0, 1/3, 1/13)", "equivalent_wavevectors": 4, "frequency_cm-1": 24, "speed_km_per_s": 2.4, "lifetime_ps": 61, "percent_of_heat": 1.9}, {"branch": 1, "at": "q = (1/3, 1/3, 0)", "equivalent_wavevectors": 4, "frequency_cm-1": 34, "speed_km_per_s": 3.0, "lifetime_ps": 32, "percent_of_heat": 1.8}], "heat_capacity_weighted_anharmonic_linewidth_percent_of_frequency": 0.48, "cubic_forces_at_classical_thermal_displacements_percent_of_harmonic": 15, "four_phonon_percent_of_heat_carrying_phonons_scattering": 4, "tunnelling_percent_of_conductivity": 6}, "ground_state": {"method": "r²SCAN", "program": "dft", "energy_above_hull_meV_per_atom": 0, "magnetic_order": "none"}, "notes_on_the_results": {"notes": ["The conductivity would be 4% higher without four-phonon scattering, and 1% lower in the relaxation-time approximation.", "Our own correction for the longest sound waves, which phono3py's mesh samples poorly, gives 13% of the conductivity.", "Tunnelling isn't calculated again for the mean values without four-phonon scattering, with one isotope of each element and in grains, but is held at 0.37 W/(m K).", "By the fitted force constants, the lowest optical mode at Γ is 46 cm⁻¹, moving the atoms mostly along a, with 67% of its kinetic energy on Zr (24% on Zr6 and 23% on Zr3) and 33% on Se (17% on Se1); and the lowest mode of the waves that double the cell, at q = (0, 1/2, 0), is 26 cm⁻¹, moving the atoms mostly along a, with 70% of its kinetic energy on Zr (14% on Zr6 and 14% on Zr3) and 30% on Se (11% on Se1). Under 40 cm⁻¹ the fit can be off by tens of cm⁻¹, and can hide a weak instability.", "A separate calculation of its harmonic spectrum, by frozen waves, found no imaginary mode at its own wavevectors.", "The remaining notes are on the crystal's structure and ground state.", "Learned potentials relaxed some other structures of this formula and put them higher, and DFT didn't calculate them, so one may still be lower."]}, "run_times": {"this_property": ["Drawing of randomly displaced supercells: 2 s on 4 vCPUs (AMD EPYC).", "r²SCAN single point, 44 runs: from 1.7 min (144 atoms, 2×2×2 k-mesh) to 7.4 min (180 atoms, 2×2×2 k-mesh) on 16 vCPUs, summing to 2.4 h.", "phono3py and FourPhonon, phonon Boltzmann transport with three-phonon scattering and randomly sampled four-phonon processes, after a fit of force constants to given forces (36 atoms, 117 three-phonon q-points): 9.0 min on 16 vCPUs (AMD EPYC).", "Together these used 40 vCPU-hours."]}}